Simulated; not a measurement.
{"series": "Sharp joins of TiN and W", "what_changes": "their faces or their orientation, and with those the strains of the match", "about": "These values are gathered from the members' own records, and the series may have further members that aren't given here. A pair of members is compared in the methods that have both. The methods disagree on it if two put it in opposite orders, each by more than any stated margin, and it's otherwise too close to tell if one is within that margin. Signs are counted likewise. A percentage is null where the mean size is within the margin. Agreement between methods doesn't show that they're right.", "quantities": [{"quantity": "the specific resistance at 300 K, in fΩ m²", "methods_and_checks": ["Landauer transmission at zero bias between perfect leads, by plane-wave DFT, with every method on one structure. The value is 1/G − (1/G₁ + 1/G₂)/2, where G₁ and G₂ are the ballistic conductances of the two leads alone. This method missed its lab check. On sharp joins of 27 pairs of elemental metals, the main method differed from the resistances measured in cold, mostly sputtered multilayers by a factor of 1.8 on average, with 16 too high, and several off by over threefold. A magnet counted by a quarter of the sum of its two spins' resistances. Without the 4 pairs that mix most in those samples the mean factor was 1.6. Where two pairs' measurements differ by over 75%, it ordered them rightly 83% of the time. Through a layer of h-BN it was many orders of magnitude under the one measurement, whose transferred sheet may not have been in clean contact. We found no usable measurement for a conducting liner, a residue or a compound's join."], "members": [{"member": "N-terminated TiN(111) | W(110)", "note": "9:10 cells of TiN:W, with their closest rows of metal atoms 0° apart and strains of up to 0.9%.", "r²SCAN": 1.49, "PBEsol": 1.42, "LAK": 1.54, "PBEsol+SOC": 1.59}, {"member": "Ti-terminated TiN(111) | W(110)", "note": "9:10 cells of TiN:W, with their closest rows of metal atoms 0° apart and strains of up to 0.9%.", "r²SCAN": 1.77, "PBEsol": 1.69, "LAK": 1.9, "PBEsol+SOC": 1.89}, {"member": "TiN(001) | W(110)", "note": "12:15 cells of TiN:W, with their closest rows of metal atoms 8° apart and strains of up to 1.7%.", "r²SCAN": 1.61, "PBEsol": 1.54, "LAK": 1.78, "PBEsol+SOC": 1.65}], "agreement": {"margin": 0.02, "all methods": {"on_each_member's_sign": {"agree": 3, "disagree": 0}, "on_each_pair's_order": {"agree": 3, "disagree": 0}}, "PBEsol against r²SCAN": {"on_each_member's_sign": {"agree": 3, "disagree": 0}, "on_each_pair's_order": {"agree": 3, "disagree": 0}, "mean_difference": -0.0733, "mean_absolute_difference_as_percent_of_the_mean_size": 4.5, "mean_absolute_difference_in_changes_between_members_as_percent_of_their_mean_size": 3.6}, "LAK against r²SCAN": {"on_each_member's_sign": {"agree": 3, "disagree": 0}, "on_each_pair's_order": {"agree": 3, "disagree": 0}, "mean_difference": 0.117, "mean_absolute_difference_as_percent_of_the_mean_size": 7.2, "mean_absolute_difference_in_changes_between_members_as_percent_of_their_mean_size": 42.9}, "PBEsol+SOC against r²SCAN": {"on_each_member's_sign": {"agree": 3, "disagree": 0}, "on_each_pair's_order": {"agree": 3, "disagree": 0}, "mean_difference": 0.0867, "mean_absolute_difference_as_percent_of_the_mean_size": 5.3, "mean_absolute_difference_in_changes_between_members_as_percent_of_their_mean_size": 28.6}}}, {"quantity": "the work of adhesion (the least, where several interfaces were parted), in J/m²", "methods_and_checks": ["Plane-wave DFT, at 0 K, with the other methods as single points. Works of adhesion missed our lab check, on 12 similar pairs, nearly all with Cu. Clean cells at 0 K differed from the measurements, most of which were made hot, by 99% of their size on average (10 too high)."], "members": [{"member": "N-terminated TiN(111) | W(110)", "note": "9:10 cells of TiN:W, with their closest rows of metal atoms 0° apart and strains of up to 0.9%.", "r²SCAN": 4.47, "PBEsol": 5.46, "RPBE": 3.74}, {"member": "Ti-terminated TiN(111) | W(110)", "note": "9:10 cells of TiN:W, with their closest rows of metal atoms 0° apart and strains of up to 0.9%.", "r²SCAN": 5.51, "PBEsol": 5.62, "RPBE": 4.84}, {"member": "TiN(001) | W(110)", "note": "12:15 cells of TiN:W, with their closest rows of metal atoms 8° apart and strains of up to 1.7%.", "r²SCAN": 2.36, "PBEsol": 2.62, "RPBE": 1.8}], "agreement": {"margin": 0.05, "all methods": {"on_each_member's_sign": {"agree": 3, "disagree": 0}, "on_each_pair's_order": {"agree": 3, "disagree": 0}}, "PBEsol against r²SCAN": {"on_each_member's_sign": {"agree": 3, "disagree": 0}, "on_each_pair's_order": {"agree": 3, "disagree": 0}, "mean_difference": 0.453, "mean_absolute_difference_as_percent_of_the_mean_size": 11.0, "mean_absolute_difference_in_changes_between_members_as_percent_of_their_mean_size": 27.9}, "RPBE against r²SCAN": {"on_each_member's_sign": {"agree": 3, "disagree": 0}, "on_each_pair's_order": {"agree": 3, "disagree": 0}, "mean_difference": -0.653, "mean_absolute_difference_as_percent_of_the_mean_size": 15.9, "mean_absolute_difference_in_changes_between_members_as_percent_of_their_mean_size": 5.4}}}]}